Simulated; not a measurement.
{"formula": "La6RhIrIn2", "space_group": "R-3", "property": "Bader charges", "method": {"name": "r²SCAN, with Bader's analysis of the density", "program": "our DFT code", "known_error": "In our tests on over 100 crystals, our DFT code's and VASP's mean charges of an element differed by 0.01 e in the median, and by about 0.3 e at most, in perchlorates, where our DFT code's match a calculation with all the electrons."}, "notes": ["A Bader charge is not an oxidation state: in a salt it's usually smaller, and in an alloy it also counts how the atoms share the space.", "Our own script averages the atoms' charges, and gives any maximum of the density on a bond between two like atoms of a non-metal or metalloid to those atoms.", "Electrons between the atoms, as in an electride, count as an atom's unless the density has a maximum there.", "The values leave out spin–orbit coupling."], "structure": {"cell": {"a": 7.944, "c": 18.277}, "sites": [["La", "18f", 0.0003, 0.4191, 0.2502], ["Rh", "3a", 0, 0, 0], ["Ir", "3b", 0, 0, 0.5], ["In", "6c", 0, 0, 0.2498]], "relaxed_in": "r²SCAN", "starting_structure": "a calculated one from the Alexandria database"}, "values": {"mean_charges_e": {"La": 1.25, "Rh": -1.73, "Ir": -1.97, "In": -1.89}, "mean_basin_volumes_Å3": {"La": 27.7, "Rh": 29.5, "Ir": 31.9, "In": 52.6}}, "ground_state": {"method": "r²SCAN", "program": "our DFT code", "energy_above_hull_meV_per_atom": 65, "magnetic_order": "none"}, "run_times": {"this_property": ["Our DFT code, r²SCAN single point with Bader charges (10 atoms, 324 k-points): 14 s on 16 vCPUs (AMD EPYC)."]}}